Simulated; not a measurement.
{"formula": "Ca3GaGe3", "space_group": "Imm2", "property": "plasma frequency and Fermi velocity", "method": {"name": "r²SCAN", "program": "The DFT code and BoltzTraP2 26.3.1", "known_error": "In our tests on 28 metals, its plasma frequencies missed the measured ones by 13% in the median and were mostly too high, most of all in the magnets Fe and FeSn, at 1.7 and 2.6 times the measured."}, "notes": ["BoltzTraP2 interpolated the bands from 214 irreducible k-points. The sums over the Fermi surface are at 300 K, without spin–orbit coupling. The plasma frequency is Drude's, unscreened. All electrons are taken to have one mean free path λ, which isn't calculated. Correlations that make electrons heavier are left out."], "values": {"plasma_frequency_eV": 3.14, "rms_fermi_velocity_1e5_m_per_s": 5.04, "resistivity_times_mean_free_path_1e-16_ohm_m2": 27.3, "lowest_plasma_frequency_eV": 1.79, "highest_plasma_frequency_eV": 4.21, "resistivity_times_mean_free_path_along_best_axis_1e-16_ohm_m2": 15.1, "resistivity_times_mean_free_path_along_worst_axis_1e-16_ohm_m2": 80.9}, "structure": {"cell": {"a": 4.045, "b": 4.518, "c": 18.257}, "sites": [["Ca", "2a", 0, 0, 0], ["Ca", "2a", 0, 0, 0.3664], ["Ca", "2b", 0, 0.5, 0.6803], ["Ga", "2b", 0, 0.5, 0.2513], ["Ge", "2a", 0, 0, 0.5329], ["Ge", "2a", 0, 0, 0.8289], ["Ge", "2b", 0, 0.5, 0.1165]], "relaxed_in": "r²SCAN", "starting_structure": "a calculated one from the Alexandria database"}, "ground_state": {"method": "r²SCAN", "program": "dft", "energy_above_hull_meV_per_atom": 33, "magnetic_order": "none"}, "notes_on_the_results": {"notes": ["The plasma frequency is 4.21 eV along a, 2.94 along b and 1.79 along c, with a root mean square of 3.14. On their own k-mesh, these sums have 0.35 states per eV and atom at the Fermi level.", "The resistivity times λ is 15.1 × 10⁻¹⁶ Ω m² along a, 31.8 along b and 80.9 along c, with a harmonic mean of 27.3."]}, "run_times": {"this_property": ["r²SCAN single point with band energies (7 atoms, 320 k-points, bands at 93 k-points): 24 s on 4 vCPUs (AMD EPYC).", "r²SCAN single point with band energies, 2 runs (7 atoms, 320 k-points): 19 s (bands at 214 k-points) and 22 s (bands at 320 k-points) on 16 vCPUs (AMD EPYC).", "BoltzTraP2, band interpolation and Boltzmann transport, 2 runs (7 atoms, 4 bands): 3 s (93 irreducible k-points) and 4 s (214 irreducible k-points) on 4 vCPUs (AMD EPYC).", "Together these used 13 vCPU-minutes."]}}